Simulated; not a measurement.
{"formula": "Sr3Ge2As4", "space_group": "P2_1/c", "property": "band gap under pressure", "method": {"name": "r²SCAN+rVV10, from cells of slightly less and more volume with the shape and atoms relaxed, at 0 K", "program": "dft", "known_error": "In our tests of r²SCAN on nine mostly stiff crystals without moments, the gap's dE/d ln V was on average 1.0 eV from the measured one and its dE/dP 7 meV per GPa, though a soft crystal's error per GPa can be many times that."}, "caution": "Some of these results are doubtful; see the notes after them.", "values": {"gap_slope_with_pressure_meV_per_GPa": null, "gap_slope_with_log_volume_eV": null, "least_direct_gap_slope_with_log_volume_eV": null, "hydrostatic_bulk_modulus_GPa": 48.7}, "structure": {"cell": {"a": 7.623, "b": 18.507, "c": 7.465, "beta": 111.85}, "sites": [["Sr", "4e", 0.2187, 0.1847, 0.0119], ["Sr", "4e", 0.2555, 0.0627, 0.5114], ["Sr", "4e", 0.2604, 0.559, 0.5031], ["Ge", "4e", 0.212, 0.6287, 0.0281], ["Ge", "4e", 0.3135, 0.7401, 0.9149], ["As", "4e", 0.0084, 0.5608, 0.7538], ["As", "4e", 0.0411, 0.686, 0.2204], ["As", "4e", 0.4953, 0.5681, 0.2405], ["As", "4e", 0.4995, 0.6982, 0.7233]], "relaxed_in": "r²SCAN+rVV10", "starting_structure": "a measured one from the Crystallography Open Database"}, "ground_state": {"method": "r²SCAN+rVV10", "program": "dft", "energy_above_hull_meV_per_atom": 0, "band_gap_eV": 1.05, "magnetic_order": "none"}, "notes_on_the_results": {"notes": ["With 2% less and more volume (steps of 0.02 in ln V), and the shape and atoms relaxed, the pressure changes by +1.02 and −0.93 GPa, which is a bulk modulus of 48.7 GPa. Each 1% of volume changes a by 0.36%, b by 0.35% and c by 0.30%, and the angles too.", "The r²SCAN+rVV10 gap changes by −35 meV when squeezed and by +23 meV when stretched. Those make no single slope. The squeezed side alone gives a dE/d ln V of 1.77 eV and the stretched side 1.16, and neither counts as a result.", "The least direct gap changes by −33 meV when squeezed and by +23 meV when stretched. Those make no single slope. The squeezed side alone gives a dE/d ln V of 1.64 eV and the stretched side 1.13, and neither counts as a result.", "The remaining notes are on the crystal's structure and ground state.", "At its size, the gap in r²SCAN+rVV10 is typically 20 to 40% too narrow, by our tests, and can be under half the real one."]}, "run_times": {"this_property": ["r²SCAN+rVV10 relaxation in a fixed cell, 7 runs (36 atoms, 48 k-points): from 42 s (1 step) to 1.7 min (5 steps) on 16 vCPUs (AMD EPYC), summing to 8.9 min.", "r²SCAN+rVV10 single point with band energies, 3 runs (36 atoms, 10 k-points): from 28 s (bands at 34 k-points) to 38 s (bands at 40 k-points) on 16 vCPUs (AMD EPYC), summing to 97 s.", "Together these used 2.8 vCPU-hours."]}}